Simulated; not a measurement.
{"formula": "La2OSeF2", "space_group": "R-3m", "property": "point defect", "of": {"defect": "Ni on La's site", "site_is_one_of": [["La", "6c", 0, 0, 0.1332], ["La", "6c", 0, 0, 0.2934]]}, "method": {"name": "r²SCAN supercell at one k-point, searched from several starting structures in PBEsol, corrected for its size, and set against HSE06's band edges", "program": "VASP 6.6.1, with our DFT code for the band edges and the permittivity, and pydefect 0.10.1 for the correction", "known_error": "Twenty-nine levels of Ti to Cu, nearly all in tetrahedral semiconductors, were 0.2 eV from measured ones on average, but both in gaps of over 3.5 eV were 0.8 too high; formation energies were 0.5 eV off for Schottky and Frenkel pairs, nearly all in halides, and a like calculation of neutral oxygen vacancies was 0.8 eV off."}, "notes": ["Charges from +1 to −3 were calculated, in a supercell of 84 atoms whose images lie 11.0 Å apart. There, at one mean-value k-point, away from Γ, VASP relaxed 24 defect structures with PBEsol, and then, with r²SCAN, the best at each charge that the defect held. A relaxation stops, often at its first step in the second functional, once it is predicted to gain under 4 meV more in the first or 8 meV in the second, and that gain is counted. One that runs out of steps may have up to 50 meV left. The size correction (after Kumagai and Oba) uses a static permittivity of 15.7 to 15.9 by axis.", "The remaining notes are on the crystal's structure and ground state.", "The gap in r²SCAN is typically 20 to 30% too narrow, by our tests."], "caution": "Some of these results are doubtful; see the notes after them.", "values": {"stable_charges": null, "transition_levels": null, "formation_energy_with_fermi_level_at_valence_band_top_eV": null, "formation_energy_with_fermi_level_in_mid_gap_eV": null}, "structure": {"cell": {"a": 4.154, "c": 44.643}, "sites": [["La", "6c", 0, 0, 0.1332], ["La", "6c", 0, 0, 0.2934], ["O", "6c", 0, 0, 0.1862], ["Se", "6c", 0, 0, 0.4207], ["F", "6c", 0, 0, 0.0358], ["F", "6c", 0, 0, 0.348]], "relaxed_in": "r²SCAN", "starting_structure": "a calculated one from the Open Quantum Materials Database"}, "ground_state": {"method": "r²SCAN", "program": "our DFT code", "energy_above_hull_meV_per_atom": 16, "magnetic_order": "none"}, "notes_on_the_results": {"notes": ["The band edges are HSE06's, by our DFT code, 3.8 eV apart. Aligned by the mean electrostatic potential, HSE06's valence-band top lies 0.31 eV below r²SCAN's, and its conduction-band bottom 0.37 eV above r²SCAN's, whose gap is 3.08 eV with the supercell's settings. Unless it is said below, a deep level stays put while those edges move, so its depth changes by that edge's shift.", "The defect's levels aren't settled, since at a charge of +1, 0, −1, −2 and −3 a run didn't finish or didn't settle.", "The study goes on without counting those runs of the defect, so none of the numbers below is settled. That leaves no calculated state at a charge of +1 and 0, though one there may be stable. It may lie far lower, so any formation energy below may be far too high, and any charge beyond those that were calculated is a guess. As the Fermi level rises through the gap, the defect's charge goes from 0 to −1, then −2, then −3. (0/−1) isn't settled: at a charge of 0, a state that holds its hole may be missing. (−1/−2) lies 2.06 eV above the valence-band top and 1.70 eV below the conduction-band bottom. (−2/−3) lies 3.23 eV above the valence-band top and 0.53 eV below the conduction-band bottom. It isn't known whether the defect can turn positive.", "At a charge of −1, with two unpaired electrons and 83% of the atoms' spin on one Ni, it has 3 Se at 2.42 Å and 3 F at 2.82 to 2.84 Å, where La had 7 F at 2.41 to 2.65 Å and 3 Se at 3.20 Å (of which 4 F are now 3.63 to 3.95 Å away), and lies 1.3 Å off the site. At a charge of −2, with one unpaired electron and 93% of the atoms' spin on one Ni, it has 3 Se at 2.39 to 2.43 Å, where La had 7 F at 2.41 to 2.65 Å and 3 Se at 3.20 Å (of which 7 F are now 3.15 to 4.45 Å away), and lies 1.8 Å off the site. At a charge of −3, it has 3 Se at 2.37 Å and 1 O at 2.68 Å, where La had 7 F at 2.41 to 2.65 Å and 3 Se at 3.20 Å (of which 7 F are now 3.53 to 4.85 Å away), and lies 2.2 Å off the site.", "Formation energy, not settled: 2.55 eV with the Fermi level in mid-gap (4.34 eV or less at the valence-band top and −1.56 eV at the conduction-band bottom), under the conditions of growth that favour the defect most, with chemical potentials, counted from the elements at 0 K, of −0.25 eV for Ni and −5.44 eV for La, in equilibrium with solid La₂SeF₄ (structure by analogy), solid La₂O₂Se from the Materials Project, solid Ni₃Se₄ from the Materials Project, solid LaOF from the Materials Project and solid La₄O₄Se₃ from the Materials Project. Where the energy is below zero, the defect would form until it had moved the Fermi level. These energies put the crystal 2 meV per atom above its competing phases of other formulas, which is within the functional's error, so it is taken as level with them, which narrows the chemical potentials' range or fixes them.", "At a charge of −2 the defect can capture a hole from the valence-band top, which frees 2.06 eV. Its luminescence isn't settled, since its levels aren't, so these numbers are only for information. The atoms then move, by 4.4 amu^½ Å in mass-weighted distance, and give 0.70 eV to phonons, so the emission peaks at 1.36 eV. Of that relaxation, 0.22 eV is the correction for the cell's size, mostly for the ions' polarisation beyond it. The motion and its forces are only those within the cell. By the forces that set off that motion, the phonons' mean energy is 34 meV, and so the Huang–Rhys factor is 21. That makes the band 0.36 eV wide at half its height in the cold, and 0.48 eV at 300 K. The two states' parabolas cross 0.66 eV up, which is the classical barrier to capture without light. Any error in HSE06's gap passes into these energies.", "At a charge of +1, 0, −1, −2 and −3 at least one starting structure didn't settle, or rearranged the whole cell, and is left out. It didn't settle on every site, so a lower one may have been missed. Where Ni has a partly filled d or f shell, its levels are less sure, since r²SCAN misplaces such a shell. Much of the conduction-band bottom lies on La, whose 4f levels r²SCAN misplaces, so the defect's levels are less sure than usual.", "These further numbers aren't settled. A state at a charge of 0 isn't counted, since some of the charge is in a band. If it is counted, then by r²SCAN's own states, at 0, −1, −2 and −3, (0/−1) lies 0.02 eV above the valence-band top. A carrier in a wide orbital is counted from its band edge there, and moves with it from r²SCAN to HSE06. The energy of so spread a hole depends on the cell. At its one k-point, the perfect crystal's highest filled level lies 0.08 eV below the valence-band top.", "At a charge of −3 it has moved so far that it is really an interstitial beside a vacancy. Only the nearest neighbours are listed, so longer bonds may be left out.", "The remaining notes are on the crystal's structure and ground state.", "The crystal lies 16 meV per atom above another structure of this formula, one from OQMD in space group P6_3/m."]}, "run_times": {"this_property": ["Our DFT code, r²SCAN single point (12 atoms, 49 k-points): 5 s on 4 vCPUs (AMD EPYC).", "Our DFT code, HSE06 single point with band energies (12 atoms, 25 k-points, bands at 3 k-points): 45 s on 16 vCPUs (AMD EPYC).", "Our DFT code, r²SCAN single point with band energies (12 atoms, 100 k-points, bands at 4 k-points): 11 s on 4 vCPUs (AMD EPYC).", "Our DFT code, r²SCAN DFPT Γ-point phonons, permittivity and Born charges with their ground state (12 atoms, 49 k-points, further k-points of its own for the field's response): 29 s on 16 vCPUs (AMD EPYC).", "pydefect, finite-size charge corrections, 12 runs: 2 to 3 s each on 4 vCPUs, summing to 26 s.", "Its runs, timed or not, include those on the perfect crystal, and any on an element, but not those behind its hull of competing phases."]}}